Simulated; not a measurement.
{"material": "amorphous Hf₀.₆Nb₀.₄O₂.₂ on 4H-SiC", "family": "amorphous insulators on GaN and silicon carbide", "design": {"channel": "4H-SiC", "host": "Hf", "guest": "Nb", "share": 0.4, "nitrogen": 0}, "what": "one periodic stack of amorphous Hf₀.₆Nb₀.₄O₂.₂ and 4H-SiC(0001), with two interfaces", "formula": "Hf18Nb12C120H24O78Si120", "method": "Quenched from the melt with the learned potential PET-MAD, and partly relaxed in r²SCAN with the channel's inner planes held. The barriers use this stack's line-up, HSE06 edges for the channel, and dielectric-dependent PBE0 edges for the vibrating glass. The channel is two mirrored halves, whose backs are capped with hydrogen and face each other across a gap.", "check_against_measurements": {"summary": "Barriers for holes were compared with 18 photoemission values from three groups, mostly of simple oxides on GaN. A change of insulator within one group's values was 0.63 eV off, against 1.03 eV for predicting no change, but among the metal oxides alone it was hardly better than predicting no change. Barriers for electrons failed the same check (1.6 eV off, no better than no change), and oxynitrides, the interface's own dipole and the other properties are unchecked.", "properties": {"barrier for holes": {"bar": "missed, with an error in a change of 0.63 eV, where 0.5 was allowed and predicting no change gives 1.03", "least_change_taken_as_resolved": "0.65 eV"}}, "failed": {"barrier for electrons": "an error in a change of 1.63 eV, against a bar of 0.50 and 1.60 for predicting no change"}}, "known_limit": "Against 12 measured cases on GaN and SiC, ten of this method's conduction edges were within about 0.8 eV, as often high as low. MgO's was about 3 eV too low, and that of an oxide of Al and Ti 1.5 eV too high. So a change in the barrier for electrons between insulators was no better than predicting none.", "caveats": ["By our own rule, a cell is partly crystallised if its cations' strongest Bragg peak is over half a perfect crystal's. Glassy ones have 0.15 to 0.4 of it, and some lie between.", "The hybrid's gaps of these glasses can miss those of real films by about 2 eV either way. Silica's is 9.9 eV against a measured 8.9 (Afanas'ev and Stesmans, 2000), and MgO's barriers on GaN are 2.3 eV for holes and 0.1 for electrons, against a measured 1.2 and 2.8 (Supardan and colleagues, 2019)."], "against_photoemission": "This very pair wasn't compared. In the check's HfO₂ on 4H-SiC, the insulator's conduction edge over the channel's valence edge is 0.23 eV above one group's measured value, and the barrier for holes is 0.57 eV above one group's measured value. This design may miss by another amount.", "quench_ps": 13.8, "partly_crystallised": false, "strongest_bragg_peak_of_the_cations": 0.286, "barriers_ev": {"electrons": 0.067, "holes": 2.313}, "r2scan_gap_at_one_k_point_ev": 1.861, "largest_force_left_ev_angstrom": 0.132, "structure_from_learned_potential": {"lattice_angstrom": [[9.228, 5.328, 0.0], [-9.228, 5.328, 0.0], [0.0, 0.0, 45.084]], "sites_fractional": [["Si", 0.002, 0.5059, 0.6089], ["Si", 0.1639, 0.8341, 0.6109], ["Si", 0.9976, 0.0056, 0.6072], ["Si", 0.1711, 0.3401, 0.6074], ["Si", 0.3366, 0.674, 0.6088], ["Si", 0.3335, 0.1701, 0.609], ["Si", 0.5005, 0.5062, 0.6087], ["Si", 0.6659, 0.8384, 0.6078], ["Si", 0.5048, 0.0076, 0.6074], ["Si", 0.6693, 0.339, 0.6064], ["Si", 0.8304, 0.6689, 0.6082], ["Si", 0.835, 0.1758, 0.608], ["C", 0.1688, 0.6718, 0.5949], ["C", 0.3326, 0.002, 0.5959], ["C", 0.168, 0.171, 0.5938], ["C", 0.3359, 0.5069, 0.5942], ["C", 0.5002, 0.8387, 0.5938], ["C", 0.4994, 0.3378, 0.5947], ["C", 0.6655, 0.6709, 0.594], ["C", 0.8319, 0.0055, 0.5941], ["C", 0.6681, 0.1719, 0.5929], ["C", 0.8361, 0.5054, 0.5936], ["C", 0.9997, 0.8371, 0.5952], ["C", 0.0037, 0.3396, 0.5944], ["Si", 0.1671, 0.6678, 0.5527], ["Si", 0.3327, 0.9999, 0.5529], ["Si", 0.167, 0.1674, 0.5521], ["Si", 0.3338, 0.5014, 0.5522], ["Si", 0.4997, 0.834, 0.5521], ["Si", 0.4994, 0.3341, 0.5524], ["Si", 0.6662, 0.6672, 0.5522], ["Si", 0.8328, 0.0009, 0.5521], ["Si", 0.6669, 0.1672, 0.5516], ["Si", 0.8342, 0.5011, 0.552], ["Si", 0.0002, 0.8337, 0.5527], ["Si", 0.0006, 0.3345, 0.5523], ["C", 0.1667, 0.5, 0.5382], ["C", 0.3333, 0.8333, 0.5382], ["C", 0.1667, 1.0, 0.5382], ["C", 0.3333, 0.3333, 0.5382], ["C", 0.5, 0.6667, 0.5382], ["C", 0.5, 0.1667, 0.5382], ["C", 0.6667, 0.5, 0.5382], ["C", 0.8333, 0.8333, 0.5382], ["C", 0.6667, 1.0, 0.5382], ["C", 0.8333, 0.3333, 0.5382], ["C", 0.0, 0.6667, 0.5382], ["C", 0.0, 0.1667, 0.5382], ["Si", 0.1667, 0.5, 0.4962], ["Si", 0.3333, 0.8333, 0.4962], ["Si", 0.1667, 1.0, 0.4962], ["Si", 0.3333, 0.3333, 0.4962], ["Si", 0.5, 0.6667, 0.4962], ["Si", 0.5, 0.1667, 0.4962], ["Si", 0.6667, 0.5, 0.4962], ["Si", 0.8333, 0.8333, 0.4962], ["Si", 0.6667, 1.0, 0.4962], ["Si", 0.8333, 0.3333, 0.4962], ["Si", 0.0, 0.6667, 0.4962], ["Si", 0.0, 0.1667, 0.4962], ["C", 0.1667, 0.6667, 0.4822], ["C", 0.3333, 0.0, 0.4822], ["C", 0.1667, 0.1667, 0.4822], ["C", 0.3333, 0.5, 0.4822], ["C", 0.5, 0.8333, 0.4822], ["C", 0.5, 0.3333, 0.4822], ["C", 0.6667, 0.6667, 0.4822], ["C", 0.8333, 0.0, 0.4822], ["C", 0.6667, 0.1667, 0.4822], ["C", 0.8333, 0.5, 0.4822], ["C", 0.0, 0.8333, 0.4822], ["C", 0.0, 0.3333, 0.4822], ["Si", 0.1667, 0.6667, 0.4403], ["Si", 0.3333, 0.0, 0.4403], ["Si", 0.1667, 0.1667, 0.4403], ["Si", 0.3333, 0.5, 0.4403], ["Si", 0.5, 0.8333, 0.4403], ["Si", 0.5, 0.3333, 0.4403], ["Si", 0.6667, 0.6667, 0.4403], ["Si", 0.8333, 0.0, 0.4403], ["Si", 0.6667, 0.1667, 0.4403], ["Si", 0.8333, 0.5, 0.4403], ["Si", 0.0, 0.8333, 0.4403], ["Si", 0.0, 0.3333, 0.4403], ["C", 1.0, 0.5, 0.4265], ["C", 0.1667, 0.8333, 0.4265], ["C", 0.0, 0.0, 0.4265], ["C", 0.1667, 0.3333, 0.4265], ["C", 0.3333, 0.6667, 0.4265], ["C", 0.3333, 0.1667, 0.4265], ["C", 0.5, 0.5, 0.4265], ["C", 0.6667, 0.8333, 0.4265], ["C", 0.5, 1.0, 0.4265], ["C", 0.6667, 0.3333, 0.4265], ["C", 0.8333, 0.6667, 0.4265], ["C", 0.8333, 0.1667, 0.4265], ["Si", 1.0, 0.5, 0.3845], ["Si", 0.1667, 0.8333, 0.3845], ["Si", 0.0, 0.0, 0.3845], ["Si", 0.1667, 0.3333, 0.3845], ["Si", 0.3333, 0.6667, 0.3845], ["Si", 0.3333, 0.1667, 0.3845], ["Si", 0.5, 0.5, 0.3845], ["Si", 0.6667, 0.8333, 0.3845], ["Si", 0.5, 1.0, 0.3845], ["Si", 0.6667, 0.3333, 0.3845], ["Si", 0.8333, 0.6667, 0.3845], ["Si", 0.8333, 0.1667, 0.3845], ["C", 0.1667, 0.6667, 0.3705], ["C", 0.3333, 0.0, 0.3705], ["C", 0.1667, 0.1667, 0.3705], ["C", 0.3333, 0.5, 0.3705], ["C", 0.5, 0.8333, 0.3705], ["C", 0.5, 0.3333, 0.3705], ["C", 0.6667, 0.6667, 0.3705], ["C", 0.8333, 0.0, 0.3705], ["C", 0.6667, 0.1667, 0.3705], ["C", 0.8333, 0.5, 0.3705], ["C", 0.0, 0.8333, 0.3705], ["C", 0.0, 0.3333, 0.3705], ["H", 0.1667, 0.6667, 0.3467], ["H", 0.3333, 0.0, 0.3467], ["H", 0.1667, 0.1667, 0.3467], ["H", 0.3333, 0.5, 0.3467], ["H", 0.5, 0.8333, 0.3467], ["H", 0.5, 0.3333, 0.3467], ["H", 0.6667, 0.6667, 0.3467], ["H", 0.8333, 0.0, 0.3467], ["H", 0.6667, 0.1667, 0.3467], ["H", 0.8333, 0.5, 0.3467], ["H", 0.0, 0.8333, 0.3467], ["H", 0.0, 0.3333, 0.3467], ["Si", 0.9993, 0.5065, 0.9977], ["Si", 0.1645, 0.8339, 0.999], ["Si", 0.0021, 0.0026, 0.0005], ["Si", 0.168, 0.3373, 0.9991], ["Si", 0.3403, 0.6745, 0.9977], ["Si", 0.3368, 0.171, 0.0014], ["Si", 0.5059, 0.4992, 0.9997], ["Si", 0.6656, 0.8301, 0.0001], ["Si", 0.5061, 0.002, 0.9993], ["Si", 0.6699, 0.3314, 0.0015], ["Si", 0.8314, 0.6663, 0.0038], ["Si", 0.8358, 0.1669, 0.9983], ["C", 0.1697, 0.669, 0.0123], ["C", 0.3352, 0.0003, 0.0123], ["C", 0.1686, 0.1703, 0.0143], ["C", 0.3375, 0.5035, 0.0118], ["C", 0.5026, 0.8358, 0.014], ["C", 0.5042, 0.3347, 0.0149], ["C", 0.6648, 0.6661, 0.0153], ["C", 0.8333, 0.9999, 0.0133], ["C", 0.6704, 0.1656, 0.0142], ["C", 0.8344, 0.4997, 0.015], ["C", 0.0013, 0.8356, 0.0146], ["C", 0.0002, 0.3372, 0.0122], ["Si", 0.1673, 0.6668, 0.0549], ["Si", 0.3336, 0.9995, 0.0552], ["Si", 0.1668, 0.1675, 0.0559], ["Si", 0.3341, 0.5009, 0.0549], ["Si", 0.5003, 0.8338, 0.0556], ["Si", 0.5008, 0.3339, 0.0563], ["Si", 0.6656, 0.6664, 0.0565], ["Si", 0.833, 0.0002, 0.0554], ["Si", 0.6676, 0.166, 0.0558], ["Si", 0.8338, 0.4994, 0.0563], ["Si", 0.0008, 0.8342, 0.0562], ["Si", 0.9997, 0.3342, 0.0549], ["C", 0.1667, 0.5, 0.0697], ["C", 0.3333, 0.8333, 0.0697], ["C", 0.1667, 1.0, 0.0697], ["C", 0.3333, 0.3333, 0.0697], ["C", 0.5, 0.6667, 0.0697], ["C", 0.5, 0.1667, 0.0697], ["C", 0.6667, 0.5, 0.0697], ["C", 0.8333, 0.8333, 0.0697], ["C", 0.6667, 1.0, 0.0697], ["C", 0.8333, 0.3333, 0.0697], ["C", 0.0, 0.6667, 0.0697], ["C", 0.0, 0.1667, 0.0697], ["Si", 0.1667, 0.5, 0.1117], ["Si", 0.3333, 0.8333, 0.1117], ["Si", 0.1667, 1.0, 0.1117], ["Si", 0.3333, 0.3333, 0.1117], ["Si", 0.5, 0.6667, 0.1117], ["Si", 0.5, 0.1667, 0.1117], ["Si", 0.6667, 0.5, 0.1117], ["Si", 0.8333, 0.8333, 0.1117], ["Si", 0.6667, 1.0, 0.1117], ["Si", 0.8333, 0.3333, 0.1117], ["Si", 0.0, 0.6667, 0.1117], ["Si", 0.0, 0.1667, 0.1117], ["C", 0.1667, 0.6667, 0.1257], ["C", 0.3333, 0.0, 0.1257], ["C", 0.1667, 0.1667, 0.1257], ["C", 0.3333, 0.5, 0.1257], ["C", 0.5, 0.8333, 0.1257], ["C", 0.5, 0.3333, 0.1257], ["C", 0.6667, 0.6667, 0.1257], ["C", 0.8333, 0.0, 0.1257], ["C", 0.6667, 0.1667, 0.1257], ["C", 0.8333, 0.5, 0.1257], ["C", 0.0, 0.8333, 0.1257], ["C", 0.0, 0.3333, 0.1257], ["Si", 0.1667, 0.6667, 0.1676], ["Si", 0.3333, 0.0, 0.1676], ["Si", 0.1667, 0.1667, 0.1676], ["Si", 0.3333, 0.5, 0.1676], ["Si", 0.5, 0.8333, 0.1676], ["Si", 0.5, 0.3333, 0.1676], ["Si", 0.6667, 0.6667, 0.1676], ["Si", 0.8333, 0.0, 0.1676], ["Si", 0.6667, 0.1667, 0.1676], ["Si", 0.8333, 0.5, 0.1676], ["Si", 0.0, 0.8333, 0.1676], ["Si", 0.0, 0.3333, 0.1676], ["C", 1.0, 0.5, 0.1814], ["C", 0.1667, 0.8333, 0.1814], ["C", 0.0, 0.0, 0.1814], ["C", 0.1667, 0.3333, 0.1814], ["C", 0.3333, 0.6667, 0.1814], ["C", 0.3333, 0.1667, 0.1814], ["C", 0.5, 0.5, 0.1814], ["C", 0.6667, 0.8333, 0.1814], ["C", 0.5, 1.0, 0.1814], ["C", 0.6667, 0.3333, 0.1814], ["C", 0.8333, 0.6667, 0.1814], ["C", 0.8333, 0.1667, 0.1814], ["Si", 1.0, 0.5, 0.2234], ["Si", 0.1667, 0.8333, 0.2234], ["Si", 0.0, 0.0, 0.2234], ["Si", 0.1667, 0.3333, 0.2234], ["Si", 0.3333, 0.6667, 0.2234], ["Si", 0.3333, 0.1667, 0.2234], ["Si", 0.5, 0.5, 0.2234], ["Si", 0.6667, 0.8333, 0.2234], ["Si", 0.5, 1.0, 0.2234], ["Si", 0.6667, 0.3333, 0.2234], ["Si", 0.8333, 0.6667, 0.2234], ["Si", 0.8333, 0.1667, 0.2234], ["C", 0.1667, 0.6667, 0.2374], ["C", 0.3333, 0.0, 0.2374], ["C", 0.1667, 0.1667, 0.2374], ["C", 0.3333, 0.5, 0.2374], ["C", 0.5, 0.8333, 0.2374], ["C", 0.5, 0.3333, 0.2374], ["C", 0.6667, 0.6667, 0.2374], ["C", 0.8333, 0.0, 0.2374], ["C", 0.6667, 0.1667, 0.2374], ["C", 0.8333, 0.5, 0.2374], ["C", 0.0, 0.8333, 0.2374], ["C", 0.0, 0.3333, 0.2374], ["H", 0.1667, 0.6667, 0.2611], ["H", 0.3333, 0.0, 0.2611], ["H", 0.1667, 0.1667, 0.2611], ["H", 0.3333, 0.5, 0.2611], ["H", 0.5, 0.8333, 0.2611], ["H", 0.5, 0.3333, 0.2611], ["H", 0.6667, 0.6667, 0.2611], ["H", 0.8333, 0.0, 0.2611], ["H", 0.6667, 0.1667, 0.2611], ["H", 0.8333, 0.5, 0.2611], ["H", 0.0, 0.8333, 0.2611], ["H", 0.0, 0.3333, 0.2611], ["O", 0.0871, 0.7088, 0.9002], ["Hf", 0.6697, 0.5531, 0.6771], ["O", 0.4867, 0.4914, 0.9099], ["Nb", 0.9841, 0.6882, 0.9366], ["O", 0.4566, 0.7208, 0.6989], ["O", 0.3465, 0.5838, 0.8298], ["O", 0.1601, 0.8771, 0.7811], ["Hf", 0.6801, 0.0721, 0.7571], ["O", 0.5259, 0.0188, 0.6442], ["O", 0.0067, 0.0178, 0.9644], ["O", 0.8111, 0.6573, 0.6438], ["O", 0.8241, 0.1805, 0.8498], ["O", 0.6423, 0.3645, 0.695], ["O", 0.3514, 0.1929, 0.9657], ["Hf", 0.0632, 0.6596, 0.6782], ["O", 0.5866, 0.6336, 0.8561], ["O", 0.1725, 0.1248, 0.7582], ["O", 0.9035, 0.8025, 0.9248], ["Nb", 0.6925, 0.0273, 0.825], ["O", 0.1809, 0.5695, 0.7006], ["O", 0.3656, 0.7038, 0.9618], ["O", 0.9165, 0.146, 0.7362], ["O", 0.65, 0.7757, 0.9112], ["Hf", 0.6883, 0.656, 0.8195], ["O", 0.8213, 0.0772, 0.7897], ["O", 0.657, 0.5381, 0.7458], ["Hf", 0.3926, 0.5492, 0.8735], ["O", 0.8195, 0.659, 0.9682], ["O", 0.4509, 0.9517, 0.758], ["O", 0.6531, 0.8059, 0.9638], ["O", 0.0064, 0.5174, 0.645], ["O", 0.6074, 0.1059, 0.7978], ["O", 0.717, 0.0377, 0.6912], ["O", 0.3888, 0.7035, 0.9013], ["O", 0.6546, 0.8764, 0.7404], ["O", 0.0574, 0.01, 0.7014], ["O", 0.1831, 0.782, 0.8353], ["O", 0.5293, 0.0067, 0.9626], ["Hf", 0.8441, 0.945, 0.7142], ["O", 0.7136, 0.7391, 0.7012], ["O", 0.5189, 0.2236, 0.9155], ["O", 0.7079, 0.2534, 0.7436], ["O", 0.0794, 0.5018, 0.8099], ["Hf", 0.1065, 0.9309, 0.7416], ["O", 0.7704, 0.8994, 0.8356], ["O", 0.4347, 0.9398, 0.6986], ["O", 0.2248, 0.216, 0.9166], ["O", 0.1435, 0.4311, 0.8797], ["Hf", 0.7773, 0.4559, 0.7316], ["Nb", 0.0302, 0.7162, 0.8604], ["O", 0.8336, 0.1984, 0.6435], ["Nb", 0.544, 0.8902, 0.6731], ["Hf", 0.0461, 0.6623, 0.7932], ["O", 0.3206, 0.1666, 0.6456], ["Hf", 0.3395, 0.7783, 0.7295], ["O", 0.6038, 0.0089, 0.9122], ["O", 0.4957, 0.9004, 0.8318], ["O", 0.6531, 0.8428, 0.6439], ["O", 0.8789, 0.6138, 0.6976], ["Nb", 0.3798, 0.2965, 0.8212], ["O", 0.1027, 0.3802, 0.7635], ["O", 0.2655, 0.7197, 0.781], ["Hf", 0.0545, 0.1814, 0.7802], ["O", 0.9958, 0.0243, 0.6433], ["O", 0.1597, 0.3329, 0.9628], ["O", 0.672, 0.31, 0.9654], ["O", 0.0678, 0.1339, 0.8238], ["O", 0.8936, 0.6709, 0.822], ["O", 0.3613, 0.1127, 0.8173], ["O", 0.8377, 0.3037, 0.9114], ["O", 0.9884, 0.5331, 0.962], ["O", 0.7728, 0.5416, 0.9182], ["Hf", 0.3354, 0.5187, 0.6763], ["O", 0.1492, 0.8177, 0.6473], ["O", 0.1901, 0.3461, 0.6441], ["O", 0.1358, 0.8235, 0.9628], ["O", 0.9261, 0.498, 0.8622], ["O", 0.0039, 0.8754, 0.8665], ["Nb", 0.574, 0.6572, 0.7397], ["O", 0.1659, 0.7978, 0.7184], ["Hf", 0.3746, 0.9429, 0.8011], ["Nb", 0.5142, 0.8192, 0.9308], ["O", 0.6098, 0.6907, 0.7833], ["O", 0.2737, 0.3531, 0.7952], ["O", 0.5696, 0.4353, 0.8142], ["O", 0.3457, 0.3407, 0.8581], ["O", 0.3506, 0.6803, 0.6457], ["Nb", 0.408, 0.3073, 0.9305], ["O", 0.8919, 0.3681, 0.6997], ["O", 0.8417, 0.1648, 0.961], ["O", 0.9593, 0.1392, 0.8939], ["O", 0.4978, 0.5124, 0.6459], ["O", 0.9537, 0.562, 0.7572], ["Nb", 0.2559, 0.5375, 0.794], ["O", 0.3776, 0.6083, 0.7508], ["O", 0.5251, 0.4925, 0.9629], ["O", 0.6736, 0.3416, 0.6423], ["Hf", 0.1575, 0.1555, 0.668], ["Nb", 0.6932, 0.6487, 0.9328], ["Hf", 0.0248, 0.1668, 0.9374], ["O", 0.1828, 0.3179, 0.6978], ["Hf", 0.9562, 0.0267, 0.858], ["O", 0.4781, 0.5042, 0.7027], ["Nb", 0.9489, 0.3468, 0.8763], ["Hf", 0.0505, 0.3598, 0.7209], ["O", 0.9054, 0.8673, 0.7484], ["Nb", 0.6596, 0.1851, 0.9334], ["Hf", 0.7221, 0.24, 0.6737]]}, "structure_after_r2scan": {"lattice_angstrom": [[9.228, 5.328, 0.0], [-9.228, 5.328, 0.0], [0.0, 0.0, 45.084]], "sites_fractional": [["Si", 0.0023, 0.5023, 0.6088], ["Si", 0.1612, 0.8302, 0.6093], ["Si", 0.9955, 0.0002, 0.6073], ["Si", 0.1691, 0.333, 0.6076], ["Si", 0.3337, 0.6664, 0.608], ["Si", 0.3326, 0.1655, 0.6081], ["Si", 0.4993, 0.5014, 0.6079], ["Si", 0.6626, 0.8345, 0.6084], ["Si", 0.5014, 0.0041, 0.6072], ["Si", 0.6688, 0.3372, 0.6066], ["Si", 0.8292, 0.6658, 0.608], ["Si", 0.8328, 0.1697, 0.6082], ["C", 0.1679, 0.668, 0.5945], ["C", 0.3311, 0.9984, 0.595], ["C", 0.166, 0.1656, 0.5938], ["C", 0.3334, 0.5007, 0.5939], ["C", 0.4979, 0.8349, 0.594], ["C", 0.4989, 0.334, 0.5944], ["C", 0.664, 0.6686, 0.5941], ["C", 0.8298, 0.0007, 0.5945], ["C", 0.6667, 0.1693, 0.5934], ["C", 0.8358, 0.5023, 0.5937], ["C", 0.9973, 0.8336, 0.5946], ["C", 0.0019, 0.3346, 0.5949], ["Si", 0.1669, 0.667, 0.5524], ["Si", 0.3325, 0.9992, 0.5525], ["Si", 0.1666, 0.1664, 0.552], ["Si", 0.3333, 0.5002, 0.552], ["Si", 0.4994, 0.8334, 0.5521], ["Si", 0.4995, 0.3334, 0.5522], ["Si", 0.666, 0.6671, 0.5522], ["Si", 0.8323, 0.9998, 0.5523], ["Si", 0.6667, 0.1671, 0.5518], ["Si", 0.8342, 0.5005, 0.5521], ["Si", 0.9995, 0.8331, 0.5524], ["Si", 0.0004, 0.3336, 0.5525], ["C", 0.1667, 0.5, 0.5382], ["C", 0.3333, 0.8333, 0.5382], ["C", 0.1667, 1.0, 0.5382], ["C", 0.3333, 0.3333, 0.5382], ["C", 0.5, 0.6667, 0.5382], ["C", 0.5, 0.1667, 0.5382], ["C", 0.6667, 0.5, 0.5382], ["C", 0.8333, 0.8333, 0.5382], ["C", 0.6667, 1.0, 0.5382], ["C", 0.8333, 0.3333, 0.5382], ["C", 0.0, 0.6667, 0.5382], ["C", 0.0, 0.1667, 0.5382], ["Si", 0.1667, 0.5, 0.4962], ["Si", 0.3333, 0.8333, 0.4962], ["Si", 0.1667, 1.0, 0.4962], ["Si", 0.3333, 0.3333, 0.4962], ["Si", 0.5, 0.6667, 0.4962], ["Si", 0.5, 0.1667, 0.4962], ["Si", 0.6667, 0.5, 0.4962], ["Si", 0.8333, 0.8333, 0.4962], ["Si", 0.6667, 1.0, 0.4962], ["Si", 0.8333, 0.3333, 0.4962], ["Si", 0.0, 0.6667, 0.4962], ["Si", 0.0, 0.1667, 0.4962], ["C", 0.1667, 0.6667, 0.4822], ["C", 0.3333, 0.0, 0.4822], ["C", 0.1667, 0.1667, 0.4822], ["C", 0.3333, 0.5, 0.4822], ["C", 0.5, 0.8333, 0.4822], ["C", 0.5, 0.3333, 0.4822], ["C", 0.6667, 0.6667, 0.4822], ["C", 0.8333, 0.0, 0.4822], ["C", 0.6667, 0.1667, 0.4822], ["C", 0.8333, 0.5, 0.4822], ["C", 0.0, 0.8333, 0.4822], ["C", 0.0, 0.3333, 0.4822], ["Si", 0.1667, 0.6667, 0.4403], ["Si", 0.3333, 0.0, 0.4403], ["Si", 0.1667, 0.1667, 0.4403], ["Si", 0.3333, 0.5, 0.4403], ["Si", 0.5, 0.8333, 0.4403], ["Si", 0.5, 0.3333, 0.4403], ["Si", 0.6667, 0.6667, 0.4403], ["Si", 0.8333, 0.0, 0.4403], ["Si", 0.6667, 0.1667, 0.4403], ["Si", 0.8333, 0.5, 0.4403], ["Si", 0.0, 0.8333, 0.4403], ["Si", 0.0, 0.3333, 0.4403], ["C", 1.0, 0.5, 0.4265], ["C", 0.1667, 0.8333, 0.4265], ["C", 0.0, 0.0, 0.4265], ["C", 0.1667, 0.3333, 0.4265], ["C", 0.3333, 0.6667, 0.4265], ["C", 0.3333, 0.1667, 0.4265], ["C", 0.5, 0.5, 0.4265], ["C", 0.6667, 0.8333, 0.4265], ["C", 0.5, 1.0, 0.4265], ["C", 0.6667, 0.3333, 0.4265], ["C", 0.8333, 0.6667, 0.4265], ["C", 0.8333, 0.1667, 0.4265], ["Si", 1.0, 0.5, 0.3845], ["Si", 0.1667, 0.8333, 0.3845], ["Si", 0.0, 0.0, 0.3845], ["Si", 0.1667, 0.3333, 0.3845], ["Si", 0.3333, 0.6667, 0.3845], ["Si", 0.3333, 0.1667, 0.3845], ["Si", 0.5, 0.5, 0.3845], ["Si", 0.6667, 0.8333, 0.3845], ["Si", 0.5, 1.0, 0.3845], ["Si", 0.6667, 0.3333, 0.3845], ["Si", 0.8333, 0.6667, 0.3845], ["Si", 0.8333, 0.1667, 0.3845], ["C", 0.1667, 0.6667, 0.3705], ["C", 0.3333, 0.0, 0.3705], ["C", 0.1667, 0.1667, 0.3705], ["C", 0.3333, 0.5, 0.3705], ["C", 0.5, 0.8333, 0.3705], ["C", 0.5, 0.3333, 0.3705], ["C", 0.6667, 0.6667, 0.3705], ["C", 0.8333, 0.0, 0.3705], ["C", 0.6667, 0.1667, 0.3705], ["C", 0.8333, 0.5, 0.3705], ["C", 0.0, 0.8333, 0.3705], ["C", 0.0, 0.3333, 0.3705], ["H", 0.1667, 0.6667, 0.3467], ["H", 0.3333, 0.0, 0.3467], ["H", 0.1667, 0.1667, 0.3467], ["H", 0.3333, 0.5, 0.3467], ["H", 0.5, 0.8333, 0.3467], ["H", 0.5, 0.3333, 0.3467], ["H", 0.6667, 0.6667, 0.3467], ["H", 0.8333, 0.0, 0.3467], ["H", 0.6667, 0.1667, 0.3467], ["H", 0.8333, 0.5, 0.3467], ["H", 0.0, 0.8333, 0.3467], ["H", 0.0, 0.3333, 0.3467], ["Si", 0.9986, 0.5031, 0.9983], ["Si", 0.1651, 0.8319, 0.9995], ["Si", 0.0009, 0.0003, 0.0003], ["Si", 0.1661, 0.3337, 0.9988], ["Si", 0.3391, 0.6717, 0.9976], ["Si", 0.3354, 0.1678, 0.0018], ["Si", 0.5045, 0.4959, 0.9991], ["Si", 0.6641, 0.8279, 0.9996], ["Si", 0.5047, 0.001, 0.0002], ["Si", 0.6692, 0.3289, 0.0012], ["Si", 0.8303, 0.6626, 0.0031], ["Si", 0.834, 0.1638, 0.9988], ["C", 0.1693, 0.6666, 0.0125], ["C", 0.3338, 0.9982, 0.013], ["C", 0.1674, 0.1677, 0.0141], ["C", 0.3364, 0.5007, 0.0113], ["C", 0.5016, 0.8337, 0.0139], ["C", 0.5034, 0.3323, 0.0146], ["C", 0.6645, 0.6639, 0.0146], ["C", 0.8322, 0.9971, 0.0132], ["C", 0.6699, 0.1645, 0.0146], ["C", 0.8333, 0.4972, 0.0149], ["C", 1.0, 0.8329, 0.014], ["C", 0.9995, 0.3345, 0.0123], ["Si", 0.1673, 0.6664, 0.055], ["Si", 0.3332, 0.999, 0.0556], ["Si", 0.1665, 0.1671, 0.0558], ["Si", 0.3339, 0.5003, 0.0547], ["Si", 0.5002, 0.8333, 0.0556], ["Si", 0.5009, 0.3337, 0.0561], ["Si", 0.6655, 0.6659, 0.0562], ["Si", 0.8326, 0.9994, 0.0554], ["Si", 0.6676, 0.1661, 0.0561], ["Si", 0.8333, 0.4988, 0.0562], ["Si", 0.0003, 0.8337, 0.0559], ["Si", 0.9995, 0.3337, 0.055], ["C", 0.1667, 0.5, 0.0697], ["C", 0.3333, 0.8333, 0.0697], ["C", 0.1667, 1.0, 0.0697], ["C", 0.3333, 0.3333, 0.0697], ["C", 0.5, 0.6667, 0.0697], ["C", 0.5, 0.1667, 0.0697], ["C", 0.6667, 0.5, 0.0697], ["C", 0.8333, 0.8333, 0.0697], ["C", 0.6667, 1.0, 0.0697], ["C", 0.8333, 0.3333, 0.0697], ["C", 0.0, 0.6667, 0.0697], ["C", 0.0, 0.1667, 0.0697], ["Si", 0.1667, 0.5, 0.1117], ["Si", 0.3333, 0.8333, 0.1117], ["Si", 0.1667, 1.0, 0.1117], ["Si", 0.3333, 0.3333, 0.1117], ["Si", 0.5, 0.6667, 0.1117], ["Si", 0.5, 0.1667, 0.1117], ["Si", 0.6667, 0.5, 0.1117], ["Si", 0.8333, 0.8333, 0.1117], ["Si", 0.6667, 1.0, 0.1117], ["Si", 0.8333, 0.3333, 0.1117], ["Si", 0.0, 0.6667, 0.1117], ["Si", 0.0, 0.1667, 0.1117], ["C", 0.1667, 0.6667, 0.1257], ["C", 0.3333, 0.0, 0.1257], ["C", 0.1667, 0.1667, 0.1257], ["C", 0.3333, 0.5, 0.1257], ["C", 0.5, 0.8333, 0.1257], ["C", 0.5, 0.3333, 0.1257], ["C", 0.6667, 0.6667, 0.1257], ["C", 0.8333, 0.0, 0.1257], ["C", 0.6667, 0.1667, 0.1257], ["C", 0.8333, 0.5, 0.1257], ["C", 0.0, 0.8333, 0.1257], ["C", 0.0, 0.3333, 0.1257], ["Si", 0.1667, 0.6667, 0.1676], ["Si", 0.3333, 0.0, 0.1676], ["Si", 0.1667, 0.1667, 0.1676], ["Si", 0.3333, 0.5, 0.1676], ["Si", 0.5, 0.8333, 0.1676], ["Si", 0.5, 0.3333, 0.1676], ["Si", 0.6667, 0.6667, 0.1676], ["Si", 0.8333, 0.0, 0.1676], ["Si", 0.6667, 0.1667, 0.1676], ["Si", 0.8333, 0.5, 0.1676], ["Si", 0.0, 0.8333, 0.1676], ["Si", 0.0, 0.3333, 0.1676], ["C", 1.0, 0.5, 0.1814], ["C", 0.1667, 0.8333, 0.1814], ["C", 0.0, 0.0, 0.1814], ["C", 0.1667, 0.3333, 0.1814], ["C", 0.3333, 0.6667, 0.1814], ["C", 0.3333, 0.1667, 0.1814], ["C", 0.5, 0.5, 0.1814], ["C", 0.6667, 0.8333, 0.1814], ["C", 0.5, 1.0, 0.1814], ["C", 0.6667, 0.3333, 0.1814], ["C", 0.8333, 0.6667, 0.1814], ["C", 0.8333, 0.1667, 0.1814], ["Si", 1.0, 0.5, 0.2234], ["Si", 0.1667, 0.8333, 0.2234], ["Si", 0.0, 0.0, 0.2234], ["Si", 0.1667, 0.3333, 0.2234], ["Si", 0.3333, 0.6667, 0.2234], ["Si", 0.3333, 0.1667, 0.2234], ["Si", 0.5, 0.5, 0.2234], ["Si", 0.6667, 0.8333, 0.2234], ["Si", 0.5, 1.0, 0.2234], ["Si", 0.6667, 0.3333, 0.2234], ["Si", 0.8333, 0.6667, 0.2234], ["Si", 0.8333, 0.1667, 0.2234], ["C", 0.1667, 0.6667, 0.2374], ["C", 0.3333, 0.0, 0.2374], ["C", 0.1667, 0.1667, 0.2374], ["C", 0.3333, 0.5, 0.2374], ["C", 0.5, 0.8333, 0.2374], ["C", 0.5, 0.3333, 0.2374], ["C", 0.6667, 0.6667, 0.2374], ["C", 0.8333, 0.0, 0.2374], ["C", 0.6667, 0.1667, 0.2374], ["C", 0.8333, 0.5, 0.2374], ["C", 0.0, 0.8333, 0.2374], ["C", 0.0, 0.3333, 0.2374], ["H", 0.1667, 0.6667, 0.2611], ["H", 0.3333, 0.0, 0.2611], ["H", 0.1667, 0.1667, 0.2611], ["H", 0.3333, 0.5, 0.2611], ["H", 0.5, 0.8333, 0.2611], ["H", 0.5, 0.3333, 0.2611], ["H", 0.6667, 0.6667, 0.2611], ["H", 0.8333, 0.0, 0.2611], ["H", 0.6667, 0.1667, 0.2611], ["H", 0.8333, 0.5, 0.2611], ["H", 0.0, 0.8333, 0.2611], ["H", 0.0, 0.3333, 0.2611], ["O", 0.0804, 0.6796, 0.9011], ["Hf", 0.6683, 0.5185, 0.6741], ["O", 0.4895, 0.4719, 0.9089], ["Nb", 0.9939, 0.6853, 0.9377], ["O", 0.4663, 0.7035, 0.7003], ["O", 0.3395, 0.5489, 0.829], ["O", 0.1651, 0.8489, 0.7828], ["Hf", 0.68, 0.041, 0.7478], ["O", 0.5156, 0.0133, 0.6444], ["O", 0.0038, 0.0147, 0.964], ["O", 0.8088, 0.6522, 0.6434], ["O", 0.8243, 0.1396, 0.8459], ["O", 0.632, 0.3329, 0.6964], ["O", 0.3475, 0.1819, 0.9659], ["Hf", 0.0859, 0.6623, 0.6768], ["O", 0.5817, 0.6037, 0.8545], ["O", 0.17, 0.096, 0.7584], ["O", 0.9111, 0.7928, 0.9247], ["Nb", 0.6982, 0.9943, 0.8186], ["O", 0.1769, 0.532, 0.6999], ["O", 0.3617, 0.6975, 0.9614], ["O", 0.895, 0.0983, 0.725], ["O", 0.6533, 0.758, 0.9107], ["Hf", 0.6825, 0.6241, 0.8176], ["O", 0.828, 0.0469, 0.7835], ["O", 0.659, 0.5124, 0.7442], ["Hf", 0.3898, 0.517, 0.8725], ["O", 0.8184, 0.6462, 0.9673], ["O", 0.4444, 0.9163, 0.75], ["O", 0.6496, 0.8031, 0.9633], ["O", 0.0155, 0.5134, 0.6448], ["O", 0.6074, 0.0618, 0.7903], ["O", 0.6297, 0.0182, 0.6976], ["O", 0.3909, 0.673, 0.9005], ["O", 0.669, 0.8366, 0.7395], ["O", 0.0716, 0.9706, 0.7011], ["O", 0.1635, 0.7303, 0.8379], ["O", 0.5254, 0.0104, 0.9639], ["Hf", 0.8546, 0.8921, 0.7143], ["O", 0.7123, 0.7, 0.699], ["O", 0.515, 0.205, 0.9159], ["O", 0.7323, 0.24, 0.7456], ["O", 0.0774, 0.4641, 0.8075], ["Hf", 0.1182, 0.902, 0.7429], ["O", 0.7704, 0.8642, 0.8306], ["O", 0.326, 0.8227, 0.6868], ["O", 0.2221, 0.2076, 0.9168], ["O", 0.1324, 0.3953, 0.8787], ["Hf", 0.7871, 0.4348, 0.73], ["Nb", 0.0108, 0.6723, 0.8617], ["O", 0.8241, 0.1778, 0.6441], ["Nb", 0.5066, 0.8598, 0.6714], ["Hf", 0.045, 0.6312, 0.7947], ["O", 0.324, 0.1576, 0.6449], ["Hf", 0.3164, 0.7198, 0.7294], ["O", 0.5931, 0.9858, 0.9136], ["O", 0.501, 0.87, 0.8268], ["O", 0.6412, 0.839, 0.645], ["O", 0.8847, 0.5841, 0.6948], ["Nb", 0.3798, 0.2605, 0.8211], ["O", 0.0924, 0.3352, 0.7612], ["O", 0.2683, 0.6895, 0.7803], ["Hf", 0.0587, 0.1517, 0.7821], ["O", 0.9937, 0.0131, 0.6437], ["O", 0.1534, 0.3246, 0.9625], ["O", 0.6728, 0.3063, 0.9649], ["O", 0.0701, 0.0978, 0.8249], ["O", 0.8841, 0.6331, 0.8209], ["O", 0.3727, 0.0823, 0.8151], ["O", 0.8329, 0.2709, 0.9105], ["O", 0.9898, 0.5268, 0.9625], ["O", 0.7735, 0.5308, 0.915], ["Hf", 0.3311, 0.4919, 0.6755], ["O", 0.1425, 0.815, 0.6454], ["O", 0.1909, 0.3306, 0.6442], ["O", 0.1434, 0.8227, 0.9629], ["O", 0.9125, 0.4554, 0.8611], ["O", 0.984, 0.8341, 0.8657], ["Nb", 0.567, 0.6191, 0.7371], ["O", 0.1435, 0.745, 0.7239], ["Hf", 0.3859, 0.9159, 0.796], ["Nb", 0.5102, 0.7962, 0.9301], ["O", 0.5893, 0.6459, 0.7826], ["O", 0.2716, 0.3198, 0.7956], ["O", 0.5657, 0.4004, 0.8135], ["O", 0.3497, 0.3084, 0.858], ["O", 0.3468, 0.6624, 0.6451], ["Nb", 0.4049, 0.291, 0.9306], ["O", 0.8816, 0.3334, 0.6982], ["O", 0.8353, 0.1575, 0.9615], ["O", 0.9519, 0.1083, 0.8931], ["O", 0.4976, 0.5014, 0.645], ["O", 0.947, 0.5356, 0.7592], ["Nb", 0.2559, 0.5034, 0.7926], ["O", 0.3649, 0.5642, 0.7493], ["O", 0.5228, 0.4848, 0.9622], ["O", 0.6723, 0.3437, 0.643], ["Hf", 0.1591, 0.1275, 0.6686], ["Nb", 0.6938, 0.6291, 0.9316], ["Hf", 0.0176, 0.1601, 0.9372], ["O", 0.1814, 0.2856, 0.6973], ["Hf", 0.944, 0.9894, 0.8576], ["O", 0.4721, 0.4719, 0.7014], ["Nb", 0.9387, 0.3052, 0.8749], ["Hf", 0.0368, 0.3162, 0.7186], ["O", 0.9144, 0.8242, 0.7486], ["Nb", 0.6543, 0.1681, 0.9349], ["Hf", 0.7054, 0.2151, 0.673]]}, "definitions": "The barrier for holes is the channel's valence edge less the insulator's, and that for electrons is the insulator's conduction edge less the channel's. By our own rule, the glass's valence edge passes over one filled level for every 20 anions, which in oxides usually puts it 0.2 to 0.7 eV under the highest, and with nitrogen can put it further. Its conduction edge passes over up to as many empty levels that are spread over fewer than ten atoms.", "run_times": ["r²SCAN and HSE06 on the channel's crystal (8 atoms): 8 s on 16 vCPUs (Intel Xeon).", "melt, quench and vibrations of the glass with PET-MAD, 6 runs (96 atoms): 1,964 to 2,461 s each on 4 vCPUs (AMD EPYC).", "r²SCAN relaxation of the glass in the DFT code, 6 runs (96 atoms): 124 to 821 s each on 16 vCPUs (AMD EPYC).", "levels of the glass in the DFT code, once with HSE06 and twice with dielectric-dependent PBE0, 6 runs (96 atoms): 454 to 756 s each on 16 vCPUs (AMD EPYC, Intel Xeon).", "melt and quench of the insulator on the channel with PET-MAD, 10 runs (276 atoms): 1,197 to 3,746 s each on 16 vCPUs (AMD EPYC, Intel Xeon).", "r²SCAN relaxation of the stack in the DFT code, 10 runs (372 atoms): 274 to 1,148 s each on 16 vCPUs (AMD EPYC, Intel Xeon)."]}